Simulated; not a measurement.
{"formula": "TmAgTe2", "space_group": "P-42_1m", "property": "second-order optical susceptibility", "method": {"name": "r²SCAN perturbation theory to third order, for the electrons at low frequency with the ions held, on the structure from r²SCAN+rVV10", "program": "Our DFT code, with our own scripts for the figures over directions", "known_error": "In our tests on CdTe, ZnGeP₂, GaAs and ZnO, whose gaps in r²SCAN are under 1.5 eV, the largest entries were 1.2, 1.2, 1.35 and 3.2 times those measured with infrared light (ZnO's by Zu et al., arXiv:2304.14532), and a smaller entry was far rougher."}, "notes": ["The response has local fields but no excitons, and keeps r²SCAN's own gap, which is about 1.2 eV on its k-mesh, though a mesh can miss the band edges.", "d is half of χ⁽²⁾, in Voigt's notation with x, y and z along a, b and c. Symmetry, and Kleinman's at low frequency, gives the entries that aren't listed, and all change sign in the inverted crystal.", "A powder's d is Kurtz and Perry's root mean square over orientations, which ignores phase matching. The largest d is a size, without its sign.", "Miller's ratio is the powder's d over the cube of the mean linear susceptibility.", "The tests that give the known error had no compound of Tm.", "The values leave out spin–orbit coupling.", "The remaining notes are on the crystal's structure and ground state.", "Tm is calculated as trivalent, with its 4f electrons held in the core, so their moment and levels are left out. Its PAW file is pslibrary's, regenerated with an added f projector that was set by agreement with VASP.", "Tm's empty 4f level may really lie below the conduction band, and narrow the gap.", "r²SCAN+rVV10 puts Cu's and Ag's filled d levels too high, so such a compound's gap is typically 0.6 to 1.1 eV too narrow, and can close.", "The ground state's values with spin–orbit coupling are our DFT code's without it, plus the changes that VASP finds in r²SCAN, since our DFT code can't add it with our PAW files that hold 4f electrons in the core."], "caution": "Some of these results are doubtful; see the notes after them.", "structure": {"cell": {"a": 7.041, "c": 4.57}, "sites": [["Ag", "2a", 0, 0, 0], ["Tm", "2c", 0, 0.5, 0.1973], ["Te", "4e", 0.2023, 0.7023, 0.7096]], "relaxed_in": "r²SCAN+rVV10", "starting_structure": "a calculated one from the Materials Project"}, "values": {"powder_d_pm_per_V": 2.75, "largest_d_with_pump_and_harmonic_polarised_alike_pm_per_V": 3.76, "light_polarised_for_that_d": "at θ = 55° from z and φ = 45° from x", "d_pm_per_V": {"d14": -3.26}, "refractive_indices_for_light_polarised": {"across c": 3.185, "along c": 3.051}, "miller_ratio_pm_per_V": 0.004}, "ground_state": {"method": "r²SCAN+rVV10", "program": "our DFT code", "energy_above_hull_meV_per_atom": 0, "magnetic_order_without_4f_moments": "none"}, "notes_on_the_results": {"notes": ["The k-points, the basis and the real-space grids leave an error of up to about 8% of the largest entry of χ⁽²⁾. That is the program's own bound, whose part from the k-points was 2 to 25 times the true error in our tests."]}, "run_times": {"this_property": ["Our DFT code, r²SCAN DFPT Raman tensors and χ⁽²⁾ with their ground state (8 atoms, 80 k-points, 768-point k-mesh for the field's response in a reduced basis): 21 min on 16 vCPUs (AMD EPYC)."]}}